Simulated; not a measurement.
{"formula": "Rb2Te5", "space_group": "C2/m", "property": "infrared spectrum", "method": {"name": "r²SCAN+rVV10, from the harmonic vibrations at Γ and the Born charges, with the response to a field in r²SCAN", "program": "dft", "known_error": "In our tests of r²SCAN on 200 measured infrared and Raman lines of 41 crystals, half of the frequencies were within 1.6% and nine in ten within 7%, soft ones worst, but no intensity was compared with a measurement."}, "notes": ["By symmetry, the optical modes are 5Ag + 4Bg, seen in Raman spectra alone; and 4Au + 5Bu, seen in infrared spectra alone.", "The lines are at their harmonic, transverse frequencies. Stability away from Γ wasn't calculated. Only some are described one by one, mostly the strongest. Intensities are areas, averaged over directions and for a mole of the formula as it's written. A relative one has the largest as 100, and is null where symmetry forbids the line. Brackets give the direction of the field that is absorbed. Only the main shares of the kinetic energy are given. A line with no motion named may still stretch bonds.", "The values leave out spin–orbit coupling."], "caution": "The crystal's structure or ground state is in some doubt; see the notes after the results.", "values": {"infrared_active_lines": 9, "strongest_line_cm-1": 85, "its_intensity_km_per_mol": 377, "total_intensity_km_per_mol": 904, "highest_polar_longitudinal_frequency_cm-1": 169, "lines": [{"frequency_cm-1": 47, "symmetry": "Bg", "relative_intensity": null, "raman_active": true, "kinetic_energy": "Te 65%, Rb 35%"}, {"frequency_cm-1": 49, "symmetry": "Au (∥ b)", "relative_intensity": 5, "raman_active": false, "kinetic_energy": "Te 70%, Rb 30%"}, {"frequency_cm-1": 55, "symmetry": "Bu (⊥ b)", "relative_intensity": 10, "raman_active": false, "kinetic_energy": "Rb 62%, Te 38%"}, {"frequency_cm-1": 57, "symmetry": "Bu (⊥ b)", "relative_intensity": 7, "raman_active": false, "kinetic_energy": "Te 66%, Rb 34%"}, {"frequency_cm-1": 85, "symmetry": "Bu (⊥ b)", "relative_intensity": 100, "raman_active": false, "kinetic_energy": "Te 98%", "motion": "stretches Te–Te"}, {"frequency_cm-1": 87, "symmetry": "Au (∥ b)", "relative_intensity": 42, "raman_active": false, "kinetic_energy": "Te 59%, Rb 41%"}, {"frequency_cm-1": 94, "symmetry": "Bu (⊥ b)", "relative_intensity": 29, "raman_active": false, "kinetic_energy": "Rb 54%, Te 46%"}, {"frequency_cm-1": 98, "symmetry": "Au (∥ b)", "relative_intensity": 46, "raman_active": false, "kinetic_energy": "Te 93%", "motion": "stretches Te–Te"}, {"frequency_cm-1": 168, "symmetry": "Au (∥ b)", "relative_intensity": 0, "raman_active": false, "kinetic_energy": "Te 100%", "motion": "stretches Te–Te"}], "all_absorbing_lines_cm-1": [49, 55, 57, 85, 87, 94, 98, 112, 168], "their_relative_intensities": [5, 10, 7, 100, 42, 29, 46, 2, 0]}, "structure": {"cell": {"a": 11.611, "b": 9.1, "c": 5.776, "beta": 116.96}, "sites": [["Rb", "4i", 0.3169, 0, 0.6438], ["Te", "2a", 0, 0, 0], ["Te", "8j", 0.093, 0.2415, 0.7596]], "relaxed_in": "r²SCAN+rVV10", "starting_structure": "a calculated one from the Materials Project"}, "ground_state": {"method": "r²SCAN+rVV10", "program": "dft", "energy_above_hull_meV_per_atom": 0, "magnetic_order": "none"}, "notes_on_the_results": {"notes": ["The Born charges, as means over directions and each element's atoms, are 1.36 for Rb and −0.55 for Te.", "The remaining notes are on the crystal's structure and ground state.", "In r²SCAN+rVV10, a gap as narrow as this crystal's is often half the real one, or less."]}, "run_times": {"this_property": ["r²SCAN+rVV10 finite-difference Γ-point phonons with their ground state (7 atoms, 147 k-points): 6.3 min on 16 vCPUs (AMD EPYC).", "r²SCAN DFPT permittivity and Born charges with their ground state (7 atoms, 147 k-points, 640-point k-mesh for the field's response in a reduced basis): 7.3 min on 16 vCPUs (AMD EPYC).", "Together these used 3.6 vCPU-hours."]}}